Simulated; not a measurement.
{"formula": "Y2Cu2Ga", "space_group": "C2/c", "property": "optical response and colour of a metal", "method": {"name": "r²SCAN", "program": "dft", "known_error": "In our tests on 21 metals, its reflectance near 633 nm missed the measured one by 4 percentage points in the median, but by 19 to 28 in copper, TiN and AuAl₂, and in an earlier test by 38 in VN."}, "notes": ["The spectrum is that of independent particles, without local fields or spin–orbit coupling. The free electrons' damping isn't calculated, but taken as 0.1 eV. The transitions between bands are smeared by 0.1 eV, and their lifetimes, which would smooth peaks and dips, are left out.", "A reflectance is a flat surface's at normal incidence, and the colour is that of its mirror reflection in daylight. They and ε are means over polarisations. The film is free-standing and has that mean ε, and the sunlight is AM1.5G. The sphere is far smaller than the wavelength, and a value for a range is a mean over photon energy.", "r²SCAN puts the filled d bands of Cu too high, so any transitions from them begin too low, in a true metal by some tenths of an eV.", "The lowest plasmon is taken as the first energy at which ε₁ rises through zero with an ε₂ under 2, or under 5 if that zero is sharp. The strongest peak of energy loss can lie far higher. Over 8 eV ε₁ often grazes zero, so the plasmon can be many eV wide, and another zero could have counted. Its energy hasn't been tested against measurement."], "values": {"unscreened_plasma_energy_of_free_electrons_eV": 2.77, "least_unscreened_plasma_energy_over_polarisations_eV": 2.46, "polarisation_of_plasmon_and_onset": "in the direction in which the crystal conducts best", "lowest_plasmon_eV": 13.13, "interband_onset_eV": null, "reflectance_percent": {"450 nm": 43, "550 nm": 62, "633 nm": 65, "650 nm": 65}, "permittivity_at_633_nm": {"ε1": -9.5, "ε2": 16}, "interband_ε2": {"0.5 eV": 76, "0.75 eV": 59, "1 eV": 52, "1.25 eV": 36, "1.5 eV": 25, "2 eV": 15, "3 eV": 6.4, "5 eV": 7.7}, "plasmonic_quality_−ε1/ε2_at_633_nm": 0.59, "colour_CIELAB": {"L*": 82, "a*": -1, "b*": 17, "C*": 17}, "sunlight_absorbed_by_an_opaque_piece_percent": 38, "daylight_through_a_10_nm_film_percent": 34, "width_of_hyperbolic_range_eV": 0.0, "absorption_of_a_small_sphere_in_water_um2_per_um3": {"400 to 700 nm": 26, "700 to 1350 nm": 4.4}, "mean_interband_ε2_from_800_to_2500_nm": 47}, "structure": {"cell": {"a": 9.434, "b": 5.473, "c": 7.785, "beta": 103.53}, "sites": [["Y", "8f", 0.1489, 0.1453, 0.1497], ["Cu", "8f", 0.137, 0.3629, 0.4992], ["Ga", "4e", 0, 0.649, 0.25]], "relaxed_in": "r²SCAN", "starting_structure": "a calculated one from the Alexandria database"}, "ground_state": {"method": "r²SCAN", "program": "dft", "energy_above_hull_meV_per_atom": 32, "magnetic_order": "none"}, "notes_on_the_results": {"notes": ["The free electrons' plasma energy is 2.77 eV (3.2 along a, 2.5 along b and 2.5 perpendicular to the ab plane). The plasmon is given for light polarised in the direction in which the crystal conducts best. That polarisation's ε₁ first rises through zero at 3.34 eV, but with an ε₂ of 7.2 that is too damped to count as a plasmon. The lowest zero that is sharp, or has little loss, is the plasmon at 13.13 eV.", "Up to 8 eV, the mean ε₂ of the transitions between bands has a local peak of 10 at 4.3 eV. For light polarised in the direction in which the crystal conducts best, the ε₂ of the transitions between bands is already over 1 at 0.3 eV, the lowest energy that is looked at, so no onset is given. A clear window, in which it stays under 1 just above the plasmon, is looked for only where the plasmon lies under 5 eV.", "At 633 nm, depending on the polarisation, the reflectance runs from 64 to 66%, a contrast of 2 points.", "Between 0.5 and 5 eV, a small sphere of it in water absorbs with its most prominent peak at 2.94 eV, where its cross-section for each volume is 37 μm² per μm³ and ε is −3.4 + 6.7i for the polarisation that absorbs most. By 5 eV that cross-section has risen further, to 67. The sphere's plasmon needs ε₁ near −3.5 and a small ε₂.", "From 3.66 eV to 4.40 eV, ε₁ is negative for one polarisation and positive for another, and that is the widest of several such stretches. But to count as hyperbolic it has to be larger in size than ε₂ in both, and no such range is 0.05 eV wide. Within that stretch it comes nearest at 3.96 eV, where ε is −1.2 + 8.4i at 7° from a and 2.7 + 11i nearly perpendicular to the ab plane."]}, "run_times": {"this_property": ["r²SCAN single point with independent-particle optics (10 atoms, 300 k-points, 150-point k-mesh for the optics, 152 bands, k·p interpolation between the k-points): 1.8 min on 4 vCPUs (AMD EPYC)."]}}